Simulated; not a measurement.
{"formula": "Al5Sb3Te3", "space_group": "Pmm2", "property": "effective masses", "method": {"name": "r²SCAN+rVV10 without spin–orbit coupling or phonons, as the bare bands' conductivity masses, averaged over each edge's carriers at 300 K", "program": "The DFT code and BoltzTraP2 26.3.1", "known_error": "In our tests against HSE06 with spin–orbit coupling, r²SCAN's mean masses were 8% off for the electrons of 12 semiconductors and 13% off for the holes of nine, which were mostly too light."}, "notes": ["A carrier's mass is the harmonic mean over directions.", "The distance to the next band is the least at one k-point, among the states within 0.1 eV of the edge.", "Spin–orbit coupling on its heavy atoms can change the masses markedly.", "Values are capped at 50 mₑ. A heavier mass is only rough, and the interpolation's noise can make it far too light.", "Coordinates of k are in the reciprocal axes of the conventional cell.", "The remaining notes are on the crystal's structure and ground state.", "Without spin–orbit coupling, a narrow gap in r²SCAN+rVV10 of a compound of Sb, Te, Hg or Tl can be too wide as well as too narrow."], "values": {"electron_mass_mₑ": 0.41, "electron_masses_by_direction_mₑ": {"along a": 0.28, "along c": 0.52, "along b": 0.54}, "electron_density_of_states_mass_mₑ": 0.77, "effective_density_of_conduction_states_at_300_K_per_cm3": 1.7e+19, "conduction_bottom_at": "zone-boundary point k = (0, 0.5, 0.5)", "distance_to_the_next_conduction_band_eV": 0.0, "hole_mass_mₑ": 0.78, "hole_masses_by_direction_mₑ": {"along a": 0.3, "along c": 1.8, "along b": "over 50"}, "hole_density_of_states_mass_mₑ": 1.7, "effective_density_of_valence_states_at_300_K_per_cm3": 5.7e+19, "valence_top_at": "Γ", "distance_to_the_next_valence_band_eV": 0.5}, "structure": {"cell": {"a": 4.283, "b": 12.847, "c": 6.114}, "sites": [["Al", "1a", 0, 0, 0], ["Al", "2g", 0, 0.342, 0.0114], ["Al", "2h", 0.5, 0.1699, 0.5034], ["Sb", "1c", 0.5, 0, 0.2555], ["Sb", "2g", 0, 0.1724, 0.7588], ["Te", "1b", 0, 0.5, 0.757], ["Te", "2h", 0.5, 0.3457, 0.2786]], "relaxed_in": "r²SCAN+rVV10", "starting_structure": "a calculated one from the Alexandria database"}, "ground_state": {"method": "r²SCAN+rVV10", "program": "dft", "energy_above_hull_meV_per_atom": 7, "magnetic_order": "none"}, "notes_on_the_results": {"notes": ["Holes, whose edge lies at Γ: 0.30 mₑ along a, 1.81 along c and 330 along b, with a harmonic mean of 0.78. Their density-of-states mass, with all bands and valleys, is 1.73 mₑ. At the edge's own wavevector, the next band lies 0.51 eV lower. Among the states within 0.1 eV of the edge, that vertical distance falls to about 0.50 eV."]}, "run_times": {"this_property": ["r²SCAN+rVV10 single point with band energies, 6 runs (11 atoms, 30 k-points): from 12 s (bands at 42 k-points) to 29 s (bands at 320 k-points) on 16 vCPUs (AMD EPYC), summing to 2.3 min.", "r²SCAN+rVV10 single point with band energies (11 atoms, 30 k-points, bands at 1 k-point): 11 s on 4 vCPUs (AMD EPYC).", "BoltzTraP2, band interpolation and Boltzmann transport (11 atoms, 5 bands, 703 irreducible k-points): 19 s on 4 vCPUs (Intel Xeon).", "Together these used 38 vCPU-minutes."]}}